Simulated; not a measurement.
{"formula": "YRh2Ge2", "space_group": "I4/mmm", "property": "core-level binding energy in X-ray photoemission", "of": {"line": "Ge 3d5/2"}, "method": {"name": "HSE06 without the valence electrons' spin–orbit coupling, with a core electron lifted to the Fermi level on one atom in a supercell of 40 atoms, and the valence electrons relaxed (ΔSCF)", "program": "dft", "known_error": "In our tests without moments, this calculation in HSE06 put 15 measured lines of elements past Ti too low by 0.4 to 2.8 eV, so only differences between one element's crystals should be set against measurements."}, "notes": ["The energies are the calculation's own, with no measured line to set their scale. In the supercell, the DFT code's search for a lower state of the electrons was off. Satellites, vibrations and surfaces are left out."], "values": {"binding_energy_from_the_fermi_level_eV": 28.87, "counted_from": "the Fermi level"}, "structure": {"cell": {"a": 4.109, "c": 10.304}, "sites": [["Y", "2a", 0, 0, 0], ["Rh", "4d", 0, 0.5, 0.25], ["Ge", "4e", 0, 0, 0.3779]], "relaxed_in": "r²SCAN", "starting_structure": "a measured one from the Crystallography Open Database"}, "ground_state": {"method": "r²SCAN", "program": "dft", "energy_above_hull_meV_per_atom": 0, "magnetic_order": "none"}, "notes_on_the_results": {"notes": ["The same calculation in plain r²SCAN gives 29.67 eV. Part of that difference is the core's own, and alike in all of the element's crystals."]}, "run_times": {"this_property": ["HSE06 single point (5 atoms, 256 k-points): 23 s on 16 vCPUs (AMD EPYC).", "HSE06 ΔSCF core-level binding energy from a ground state and a spin-polarised core-hole run (40 atoms, 32 k-points): 16 min on 32 vCPUs (AMD EPYC).", "r²SCAN single point (5 atoms, 256 k-points): 3 s on 4 vCPUs (AMD EPYC).", "r²SCAN ΔSCF core-level binding energy from a ground state and a spin-polarised core-hole run (40 atoms, 32 k-points): 89 s on 16 vCPUs (AMD EPYC).", "Together these used 9.0 vCPU-hours."]}}